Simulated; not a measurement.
{"formula": "TlNpBr6", "space_group": "R-3", "property": "refractive index and optical absorption", "method": {"name": "r²SCAN+rVV10 by independent particles, moved to HSE06's gap, without excitons, local fields, phonons or spin–orbit coupling", "program": "dft", "known_error": "In our test on PbTe, whose gap spin–orbit coupling nearly closes, this method falsely made it a solar cell of 28% efficiency."}, "notes": ["Spin–orbit coupling, which is left out, splits a partly filled f shell, and may change the gap and this spectrum markedly.", "The onsets share the error of HSE06's gap. We have no test on such magnets, and in our tests on four magnetic dioxides of actinides HSE06 missed the measured gap by 0.3 eV on average.", "Coordinates of k are in the reciprocal axes of the conventional cell.", "The remaining notes are on the crystal's structure and ground state.", "A partly filled 5f shell has several states in r²SCAN, and a calculation can end in one that is up to 0.1 eV per atom above the lowest, with another gap and another ranking of the magnetic orders.", "The ground state's moments on neptunium are the spins alone, without the orbital moments that spin–orbit coupling brings. The real moments on neptunium, and their order, may be quite different, or they may vanish.", "r²SCAN puts the filled 5f levels of neptunium too high and the empty ones too low, so the real gap may be much wider than r²SCAN's, as it was by 1.5 to 2 eV in our tests of three dioxides.", "With spin–orbit coupling a gap in r²SCAN+rVV10 is usually too narrow, so it needn't be nearer the real one than the gap without.", "r²SCAN+rVV10 can choose the wrong magnetic order, or give one to a crystal that really has none."], "caution": "Some of these results are doubtful; see the notes after them.", "values": {"refractive_index_at_long_wavelengths": 2.25, "electronic_permittivity": 5.05, "refractive_index_at_589_nm": 2.32, "refractive_index_at_589_nm_by_polarisation": {"across c": 2.26, "along c": 2.44}, "birefringence_at_long_wavelengths": 0.032, "birefringence_at_589_nm": 0.177, "abbe_number": null, "onset_of_direct_absorption_at_1_per_μm_eV": 1.51, "onset_above_band_gap_eV": 0.27, "onset_of_direct_absorption_at_10_per_μm_eV": 2.21, "direct_absorption_at_589_nm_per_μm": 7.6, "efficiency_of_an_ideal_solar_cell_0.5_μm_thick_by_direct_absorption_percent": 24.8}, "structure": {"cell": {"a": 7.064, "c": 19.779}, "sites": [["Tl", "3a", 0, 0, 0], ["Np", "3b", 0, 0, 0.5], ["Br", "18f", -0.0011, 0.3885, 0.0883]], "relaxed_in": "r²SCAN+rVV10", "starting_structure": "a calculated one from the Alexandria database"}, "ground_state": {"method": "r²SCAN+rVV10", "program": "dft", "energy_above_hull_meV_per_atom": 60, "magnetic_order": "ferromagnetic", "kind_of_order_is_decided_in_this_method": false}, "notes_on_the_results": {"notes": ["Spin–orbit coupling takes much of r²SCAN+rVV10's gap, so this spectrum, which lacks it, may be far from the real one.", "Every transition is moved up by 0.79 eV, which makes the least direct gap 1.51 eV, as in HSE06. The band gap in HSE06 is 1.24 eV, and without phonons nothing is absorbed between the two.", "The transition across r²SCAN+rVV10's least direct gap, at a point near k = (0.25, −0.11, 1.44), is weak: its Kane energy 2|p|²/m is 0.09 eV, as a mean over polarisations (0.01 across c and 0.24 along c). No transition at that point up to 3.0 eV higher has a mean Kane energy of 1 eV.", "The polarisations' onsets lie close together: their spread, from where one reaches 1 per μm to where all do, is 0.02 eV.", "Up to 9 eV, the mean ε₂, smoothed by 0.1 eV, has peaks of 2.5 at 2.3 eV, 3.0 at 3.3 eV, 2.7 at 4.6 eV and 5.4 at 6.8 eV.", "Light of 589 nm lies above the direct gap, so the index there is the real part of a complex one, which we haven't tested and which can change fast with the wavelength. The mean index doesn't rise from 656 nm to 486, where it is 2.36 and 2.16, so it has no Abbe number.", "Sunlight (AM1.5G) offers 38.1 mA/cm² above the band gap of 1.24 eV, of which a film 500 nm thick on a mirror, with no reflection at its front, absorbs 28.7 by direct transitions. With only the radiative loss of a perfect absorber with that gap, a film's efficiency would be 24.8%. That is as uncertain as the absorption near the edge.", "The shift exceeds the gap that it corrects, so the strength of the absorption near the edge is uncertain. Where that absorption is strong, the index is uncertain too, even at long wavelengths. In a magnet one shift for all transitions is crude, and those within an ion's own shell, which colour many such crystals, are missing. With Tl and Np, spin–orbit coupling could lower the edge by anything from almost nothing to about 1.2 eV, and no value from this spectrum is corrected for that. If p, d or f levels of Tl and Np form a band edge, spin–orbit coupling mixes them, which can brighten a weak or forbidden transition, though not one that parity forbids. r²SCAN+rVV10 misplaces the f levels of Np, so the transitions from or to them are unreliable.", "The remaining notes are on the crystal's structure and ground state.", "The magnetic order is undecided, since the lowest states are too close to rank with confidence. The spins lie 7.1 Å or more apart and hardly couple, so they would be paramagnetic at all but the lowest temperatures.", "The gap depends on the order: in r²SCAN+rVV10 and on the same k-points, another state, with opposed spins and no net moment, has a gap that is 0.15 eV wider."]}, "run_times": {"this_property": ["HSE06 single point with band energies, 2 runs (8 atoms, 3×3×3 k-mesh, bands at 4 k-points, spin-polarised): 2.5 to 4.5 min each on 16 vCPUs (Intel Xeon).", "PBEsol+U single point, 4 runs (8 atoms, 2×2×2 k-mesh, spin-polarised): 6 s to 2.8 min each on 4 vCPUs (Intel Xeon), summing to 4.0 min.", "PBEsol+U search for the lowest filling of the orbitals (8 atoms, 2×2×2 k-mesh, spin-polarised, light settings): 1.9 min on 4 vCPUs (Intel Xeon).", "r²SCAN+rVV10 single point with independent-particle optics, 2 runs (8 atoms, 200 k-points, spin-polarised): 45 s (1 k-point for the optics, 27 empty bands) and 3.1 min (61 empty bands, k·p interpolation between the k-points) on 16 vCPUs (Intel Xeon).", "Together these used 3.3 vCPU-hours."]}}